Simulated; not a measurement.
{"formula": "C2H8ONI", "space_group": "P-1", "property": "orbital make-up of the electronic states", "method": {"name": "r²SCAN+rVV10, with Löwdin's projections of the states", "program": "our DFT code", "known_error": "In our tests on 61 crystals, our DFT code and VASP agreed within 0.05 eV on a centre and 1 point on a share nine times in ten, but another choice of orbitals often changes a share by 10 to 60% of itself, and typically moves a centre by 0.1 eV, or by 0.3 for an early metal's d and 0.7 for a metal's p."}, "notes": ["Our DFT code projects the states on free atoms' orbitals, made orthogonal by Löwdin's method, and our own script averages over energy, so counts and shares are approximate.", "A shell's centre is the mean energy of the middle 80% of its filled states, over all its element's atoms, and its marks are the means around their 10% and 90% points. Its count includes its share of the bonds, so a formally empty shell has one too.", "Energies are from the valence-band top, and states are counted down to −12 eV. A shell may have gaps between its marks, so its centre is a mean and needn't be a level. Weight in a distant band can pull a mark far out, and the centre too.", "The shares of the highest filled and the lowest empty state are means over any states that are degenerate with them. Those within 0.3 eV can differ, since a flatter band nearby can outweigh that state.", "The rest of the states lies in shells that aren't named, such as most elements' outer s, or in no orbital, as between the atoms.", "These states are calculated without spin–orbit coupling, which would split I 5p.", "The remaining notes are on the crystal's structure and ground state.", "In a crystal of molecules, the gap in r²SCAN+rVV10 was typically 35 to 45% narrower than by G₀W₀ in our tests.", "With spin–orbit coupling a gap in r²SCAN+rVV10 is usually too narrow, so it needn't be nearer the real one than the gap without."], "caution": "Some of these results are doubtful; see the notes after them.", "structure": {"cell": {"a": 4.616, "b": 7.452, "c": 8.106, "alpha": 85.34, "beta": 78.1, "gamma": 77.47}, "sites": [["C", "2i", 0.0635, 0.1897, 0.0856], ["C", "2i", 0.1249, 0.3536, 0.1604], ["H", "2i", 0.0136, 0.766, 0.0328], ["H", "2i", 0.0806, 0.541, 0.8064], ["H", "2i", 0.0696, 0.9991, 0.7489], ["H", "2i", 0.1007, 0.2437, 0.4084], ["H", "2i", 0.2702, 0.0845, 0.0565], ["H", "2i", 0.2918, 0.414, 0.0705], ["H", "2i", 0.2842, 0.4163, 0.3651], ["H", "2i", 0.4578, 0.2108, 0.2907], ["O", "2i", 0.1653, 0.8867, 0.8038], ["N", "2i", 0.2491, 0.3004, 0.3166], ["I", "2i", 0.3599, 0.756, 0.3353]], "relaxed_in": "r²SCAN+rVV10", "starting_structure": "a measured one from the Crystallography Open Database"}, "values": {"filled_shells": {"C 2p": {"electrons_per_atom": 2.8, "centre_eV": -6.0, "lower_mark_eV": -9.3, "upper_mark_eV": -3.2}, "H 1s": {"electrons_per_atom": 0.6, "centre_eV": -6.67, "lower_mark_eV": -10.6, "upper_mark_eV": -2.9}, "O 2p": {"electrons_per_atom": 4.8, "centre_eV": -4.49, "lower_mark_eV": -9.0, "upper_mark_eV": -1.6}, "N 2p": {"electrons_per_atom": 3.9, "centre_eV": -8.15, "lower_mark_eV": -10.0, "upper_mark_eV": -4.9}, "I 5p": {"electrons_per_atom": 5.7, "centre_eV": -0.57, "lower_mark_eV": -1.1, "upper_mark_eV": -0.2}}, "shares_within_0.3_eV_of_the_valence_band_top_percent": {"I 5p": 95, "O 2p": 2, "H 1s": 1, "N 2p": 1, "C 2p": 1, "the rest": 1}, "shares_within_0.3_eV_of_the_conduction_band_bottom_percent": {"H 1s": 47, "C 2p": 13, "I 5p": 2, "O 2p": 1, "N 2p": 1, "the rest": 36}, "shares_of_the_highest_filled_state_percent": {"I 5p": 96, "O 2p": 1, "N 2p": 1, "H 1s": 1, "the rest": 1}, "shares_of_the_lowest_empty_state_percent": {"H 1s": 48, "C 2p": 14, "O 2p": 1, "I 5p": 1, "N 2p": 1, "the rest": 35}}, "ground_state": {"method": "r²SCAN+rVV10", "program": "our DFT code", "energy_above_hull_meV_per_atom": 100, "magnetic_order": "none"}, "notes_on_the_results": {"notes": ["What a shell has below the lowest energy that is counted, as in the 2s bands of N, O and F, is left out, so its count can be short. That limit may run through a band here, so the marks and centres of H 1s may depend on it."]}, "run_times": {"this_property": ["Our DFT code, r²SCAN+rVV10 single point with density of states (26 atoms, 96 k-points, 728-point k-mesh for the density of states): 44 s on 16 vCPUs (AMD EPYC)."]}}